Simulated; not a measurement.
{"formula": "Ga2TeS2", "space_group": "I4_1md", "property": "band gap", "method": {"name": "HSE06, without phonons or spin–orbit coupling, but for the values that name the coupling", "program": "dft", "known_error": "In our tests on 150 semiconductors to which it gave 1 to 4 eV, HSE06 missed the measured gap by 0.3 eV on average, and was up to about 1 eV too narrow in ionic ones."}, "notes": ["HSE06's band edges were sought on its k-mesh, at points where the ground state's bands lie at or near their edges, and where its own levels pointed to a narrower gap. So a place that symmetry doesn't fix is usually taken from those bands, and is only rough.", "The change that spin–orbit coupling makes to the gap is from HSE06 made self-consistent with it.", "In our tests on 16 gaps under 4 eV, HSE06 with the coupling was 0.2 eV narrower than measured on average, and it can be 1 eV narrower in an ionic crystal.", "Coordinates of k are in the reciprocal axes of the conventional cell."], "values": {"band_gap_eV": 3.02, "gap_type": "indirect", "valence_top_at": "near k = (0.33, 0.33, 0)", "conduction_bottom_at": "zone-boundary point k = (0.5, 0, 0.5)", "least_direct_gap_eV": 3.14, "least_direct_gap_at": "Γ", "band_gap_with_spin_orbit_eV": 2.87, "least_direct_gap_with_spin_orbit_eV": 2.94}, "structure": {"cell": {"a": 7.079, "c": 10.12}, "sites": [["Ga", "8b", 0, 0.2222, 0], ["Te", "4a", 0, 0, 0.5883], ["S", "8b", 0, 0.2578, 0.2247]], "relaxed_in": "r²SCAN+rVV10", "starting_structure": "a calculated one from the Materials Project"}, "ground_state": {"method": "r²SCAN+rVV10", "program": "dft", "energy_above_hull_meV_per_atom": 0, "band_gap_eV": 2.44, "band_gap_with_spin_orbit_eV": 2.32, "magnetic_order": "none"}, "run_times": {"this_property": ["HSE06 single point with band energies, 2 runs (10 atoms, bands at 2 k-points): 23 s (16 k-points) and 47 s (75 k-points) on 16 vCPUs (AMD EPYC).", "HSE06+SOC single point with band energies (10 atoms, 16 k-points, bands at 2 k-points): 92 s on 16 vCPUs (AMD EPYC).", "Together these used 43 vCPU-minutes."]}}